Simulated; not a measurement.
{"formula": "Rh3Ir2Pt4", "space_group": "C2/m", "property": "orbital make-up of the electronic states", "method": {"name": "r²SCAN, with Löwdin's projections of the states", "program": "our DFT code", "known_error": "In our tests on 61 crystals, our DFT code and VASP agreed within 0.05 eV on a centre and 1 point on a share nine times in ten, but another choice of orbitals often changes a share by 10 to 60% of itself, and typically moves a centre by 0.1 eV, or by 0.3 for an early metal's d and 0.7 for a metal's p."}, "notes": ["Our DFT code projects the states on free atoms' orbitals, made orthogonal by Löwdin's method, and our own script averages over energy, so counts and shares are approximate.", "A shell's centre is the mean energy of the middle 80% of its filled states, over all its element's atoms, and its marks are the means around their 10% and 90% points. Its count includes its share of the bonds, so a formally empty shell has one too.", "Energies are from the Fermi level, and states are counted down to −12 eV. A shell may have gaps between its marks, so its centre is a mean and needn't be a level. Weight in a distant band can pull a mark far out, and the centre too.", "Densities of states are of both spins, and are converged to about 5%, except beside narrow peaks and in dips. Those at the Fermi level are averaged over about 0.1 eV, so beside a steep edge they take in its tail.", "The rest of the states lies in shells that aren't named, such as most elements' outer s, or in no orbital, as between the atoms. Most metals' empty p shells aren't projected on, so their neighbours' counts and shares take in part of that weight.", "These states are calculated without spin–orbit coupling, which would split Ir 5d and Pt 5d."], "values": {"filled_shells": {"Rh 4d": {"electrons_per_atom": 8.2, "centre_eV": -3.03, "lower_mark_eV": -6.1, "upper_mark_eV": -0.6}, "Ir 5d": {"electrons_per_atom": 7.8, "centre_eV": -3.68, "lower_mark_eV": -6.5, "upper_mark_eV": -0.7}, "Pt 5d": {"electrons_per_atom": 8.8, "centre_eV": -3.95, "lower_mark_eV": -6.4, "upper_mark_eV": -1.1}}, "states_at_the_fermi_level_per_eV_per_atom": 1.46, "mean_states_per_eV_per_atom_in_ranges_from_the_fermi_level": {"−1.5 to 0 eV": 1.08, "−0.3 to 0 eV": 1.26, "0 to 0.3 eV": 1.72, "0 to 1.5 eV": 0.87}, "shares_at_the_fermi_level_percent": {"Rh 4d": 39, "Pt 5d": 33, "Ir 5d": 25, "the rest": 4}, "states_at_the_fermi_level_per_eV_per_atom_of_its_element": {"Rh 4d": 1.69, "Ir 5d": 1.66, "Pt 5d": 1.07}}, "structure": {"cell": {"a": 11.603, "b": 3.866, "c": 6.137, "beta": 108.31}, "sites": [["Rh", "2a", 0, 0, 0], ["Rh", "4i", 0.1126, 0, 0.676], ["Ir", "4i", 0.3325, 0, 0.0032], ["Pt", "4i", 0.2223, 0, 0.3281], ["Pt", "4i", 0.4472, 0, 0.6718]], "relaxed_in": "r²SCAN", "starting_structure": "a calculated one from the Alexandria database"}, "ground_state": {"method": "r²SCAN", "program": "our DFT code", "energy_above_hull_meV_per_atom": 38, "magnetic_order": "none"}, "notes_on_the_results": {"notes": ["Within 1.5 eV of the Fermi level the density of states, per eV and atom and averaged over about 0.1 eV, is highest (1.78) at +0.20 eV. Within 1.5 eV of the Fermi level it is lowest (0.23) at the upper end of that range."]}, "run_times": {"this_property": ["Our DFT code, r²SCAN single point with density of states (9 atoms, 600 k-points, 3,564-point k-mesh for the density of states): 54 s on 16 vCPUs (AMD EPYC)."]}}